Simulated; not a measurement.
{"material": "amorphous La₀.₆Mg₀.₄O₁.₃ on GaN", "family": "amorphous insulators on GaN and silicon carbide", "design": {"channel": "GaN", "host": "La", "guest": "Mg", "share": 0.4, "nitrogen": 0}, "what": "one periodic stack of amorphous La₀.₆Mg₀.₄O₁.₃ and GaN(0001), with two interfaces", "formula": "Ga120La28Mg19H18N120O70", "method": "Quenched from the melt with the learned potential PET-MAD, and partly relaxed in r²SCAN with the channel's inner planes held. The barriers use this stack's line-up, HSE06 edges for the channel, and dielectric-dependent PBE0 edges for the vibrating glass. The channel is two mirrored halves, whose backs are capped with hydrogen and face each other across a gap.", "check_against_measurements": {"summary": "Barriers for holes were compared with 18 photoemission values from three groups, mostly of simple oxides on GaN. A change of insulator within one group's values was 0.63 eV off, against 1.03 eV for predicting no change, but among the metal oxides alone it was hardly better than predicting no change. Barriers for electrons failed the same check (1.6 eV off, no better than no change), and oxynitrides, the interface's own dipole and the other properties are unchecked.", "properties": {"barrier for holes": {"bar": "missed, with an error in a change of 0.63 eV, where 0.5 was allowed and predicting no change gives 1.03", "least_change_taken_as_resolved": "0.65 eV"}}, "failed": {"barrier for electrons": "an error in a change of 1.63 eV, against a bar of 0.50 and 1.60 for predicting no change"}}, "known_limit": "Against 12 measured cases on GaN and SiC, ten of this method's conduction edges were within about 0.8 eV, as often high as low. MgO's was about 3 eV too low, and that of an oxide of Al and Ti 1.5 eV too high. So a change in the barrier for electrons between insulators was no better than predicting none.", "caveats": ["By our own rule, a cell is partly crystallised if its cations' strongest Bragg peak is over half a perfect crystal's. Glassy ones have 0.15 to 0.4 of it, and some lie between.", "The hybrid's gaps of these glasses can miss those of real films by about 2 eV either way. Silica's is 9.9 eV against a measured 8.9 (Afanas'ev and Stesmans, 2000), and MgO's barriers on GaN are 2.3 eV for holes and 0.1 for electrons, against a measured 1.2 and 2.8 (Supardan and colleagues, 2019)."], "against_photoemission": "This very pair wasn't compared. In the check's La₂O₃ on GaN, the barrier for holes is 0.97 eV below one group's measured value. This design may miss by another amount.", "quench_ps": 13.8, "partly_crystallised": false, "strongest_bragg_peak_of_the_cations": 0.299, "barriers_ev": {"electrons": 1.397, "holes": 0.768}, "r2scan_gap_at_one_k_point_ev": 2.319, "largest_force_left_ev_angstrom": 0.209, "structure_from_learned_potential": {"lattice_angstrom": [[9.567, 5.524, 0.0], [-9.567, 5.524, 0.0], [0.0, 0.0, 48.343]], "sites_fractional": [["Ga", 0.0052, 0.5032, 0.5817], ["Ga", 0.1663, 0.8347, 0.5821], ["Ga", 0.006, 0.0015, 0.5783], ["Ga", 0.1642, 0.3322, 0.5807], ["Ga", 0.336, 0.665, 0.5816], ["Ga", 0.3367, 0.1737, 0.5819], ["Ga", 0.5064, 0.5017, 0.5805], ["Ga", 0.6731, 0.835, 0.5811], ["Ga", 0.4994, 0.9989, 0.5721], ["Ga", 0.6708, 0.3345, 0.5818], ["Ga", 0.8362, 0.667, 0.5784], ["Ga", 0.8317, 0.1631, 0.5794], ["N", 0.1716, 0.6702, 0.5682], ["N", 0.333, 0.0031, 0.5681], ["N", 0.172, 0.171, 0.5665], ["N", 0.3354, 0.4985, 0.5681], ["N", 0.502, 0.8321, 0.5672], ["N", 0.5056, 0.3351, 0.5676], ["N", 0.6676, 0.668, 0.5665], ["N", 0.8357, 0.9995, 0.5665], ["N", 0.6666, 0.167, 0.5667], ["N", 0.8375, 0.4982, 0.567], ["N", 0.0047, 0.834, 0.5663], ["N", 0.9991, 0.3333, 0.5673], ["Ga", 0.167, 0.667, 0.5274], ["Ga", 0.3304, 0.0003, 0.5263], ["Ga", 0.1676, 0.1679, 0.5265], ["Ga", 0.3335, 0.4993, 0.5272], ["Ga", 0.5002, 0.8306, 0.526], ["Ga", 0.5009, 0.3337, 0.5271], ["Ga", 0.6665, 0.6665, 0.5264], ["Ga", 0.8334, 0.9996, 0.5264], ["Ga", 0.6688, 0.1693, 0.5257], ["Ga", 0.8342, 0.4995, 0.5268], ["Ga", 0.0007, 0.8332, 0.5263], ["Ga", 0.0005, 0.3341, 0.5268], ["N", 0.0, 0.5, 0.5134], ["N", 0.1667, 0.8333, 0.5134], ["N", 0.0, 0.0, 0.5134], ["N", 0.1667, 0.3333, 0.5134], ["N", 0.3333, 0.6667, 0.5134], ["N", 0.3333, 0.1667, 0.5134], ["N", 0.5, 0.5, 0.5134], ["N", 0.6667, 0.8333, 0.5134], ["N", 0.5, 0.0, 0.5134], ["N", 0.6667, 0.3333, 0.5134], ["N", 0.8333, 0.6667, 0.5134], ["N", 0.8333, 0.1667, 0.5134], ["Ga", 0.0, 0.5, 0.4729], ["Ga", 0.1667, 0.8333, 0.4729], ["Ga", 0.0, 0.0, 0.4729], ["Ga", 0.1667, 0.3333, 0.4729], ["Ga", 0.3333, 0.6667, 0.4729], ["Ga", 0.3333, 0.1667, 0.4729], ["Ga", 0.5, 0.5, 0.4729], ["Ga", 0.6667, 0.8333, 0.4729], ["Ga", 0.5, 0.0, 0.4729], ["Ga", 0.6667, 0.3333, 0.4729], ["Ga", 0.8333, 0.6667, 0.4729], ["Ga", 0.8333, 0.1667, 0.4729], ["N", 0.1667, 0.6667, 0.4597], ["N", 0.3333, 1.0, 0.4597], ["N", 0.1667, 0.1667, 0.4597], ["N", 0.3333, 0.5, 0.4597], ["N", 0.5, 0.8333, 0.4597], ["N", 0.5, 0.3333, 0.4597], ["N", 0.6667, 0.6667, 0.4597], ["N", 0.8333, 1.0, 0.4597], ["N", 0.6667, 0.1667, 0.4597], ["N", 0.8333, 0.5, 0.4597], ["N", 0.0, 0.8333, 0.4597], ["N", 1.0, 0.3333, 0.4597], ["Ga", 0.1667, 0.6667, 0.4192], ["Ga", 0.3333, 1.0, 0.4192], ["Ga", 0.1667, 0.1667, 0.4192], ["Ga", 0.3333, 0.5, 0.4192], ["Ga", 0.5, 0.8333, 0.4192], ["Ga", 0.5, 0.3333, 0.4192], ["Ga", 0.6667, 0.6667, 0.4192], ["Ga", 0.8333, 1.0, 0.4192], ["Ga", 0.6667, 0.1667, 0.4192], ["Ga", 0.8333, 0.5, 0.4192], ["Ga", 0.0, 0.8333, 0.4192], ["Ga", 1.0, 0.3333, 0.4192], ["N", 0.0, 0.5, 0.406], ["N", 0.1667, 0.8333, 0.406], ["N", 0.0, 0.0, 0.406], ["N", 0.1667, 0.3333, 0.406], ["N", 0.3333, 0.6667, 0.406], ["N", 0.3333, 0.1667, 0.406], ["N", 0.5, 0.5, 0.406], ["N", 0.6667, 0.8333, 0.406], ["N", 0.5, 0.0, 0.406], ["N", 0.6667, 0.3333, 0.406], ["N", 0.8333, 0.6667, 0.406], ["N", 0.8333, 0.1667, 0.406], ["Ga", 0.0, 0.5, 0.3655], ["Ga", 0.1667, 0.8333, 0.3655], ["Ga", 0.0, 0.0, 0.3655], ["Ga", 0.1667, 0.3333, 0.3655], ["Ga", 0.3333, 0.6667, 0.3655], ["Ga", 0.3333, 0.1667, 0.3655], ["Ga", 0.5, 0.5, 0.3655], ["Ga", 0.6667, 0.8333, 0.3655], ["Ga", 0.5, 0.0, 0.3655], ["Ga", 0.6667, 0.3333, 0.3655], ["Ga", 0.8333, 0.6667, 0.3655], ["Ga", 0.8333, 0.1667, 0.3655], ["N", 0.1667, 0.6667, 0.3523], ["N", 0.3333, 1.0, 0.3523], ["N", 0.1667, 0.1667, 0.3523], ["N", 0.3333, 0.5, 0.3523], ["N", 0.5, 0.8333, 0.3523], ["N", 0.5, 0.3333, 0.3523], ["N", 0.6667, 0.6667, 0.3523], ["N", 0.8333, 1.0, 0.3523], ["N", 0.6667, 0.1667, 0.3523], ["N", 0.8333, 0.5, 0.3523], ["N", 0.0, 0.8333, 0.3523], ["N", 1.0, 0.3333, 0.3523], ["H", 0.3333, 1.0, 0.3312], ["H", 0.1667, 0.1667, 0.3312], ["H", 0.3333, 0.5, 0.3312], ["H", 0.5, 0.8333, 0.3312], ["H", 0.6667, 0.6667, 0.3312], ["H", 0.6667, 0.1667, 0.3312], ["H", 0.8333, 0.5, 0.3312], ["H", 0.0, 0.8333, 0.3312], ["H", 1.0, 0.3333, 0.3312], ["Ga", 0.0077, 0.4939, 0.0003], ["Ga", 0.1811, 0.8319, 0.9984], ["Ga", 0.0004, 0.0016, 0.9996], ["Ga", 0.168, 0.3269, 0.0015], ["Ga", 0.3383, 0.6666, 0.0129], ["Ga", 0.3352, 0.1616, 0.9993], ["Ga", 0.5014, 0.4978, 0.998], ["Ga", 0.6686, 0.8242, 0.9993], ["Ga", 0.5062, 0.9978, 0.9995], ["Ga", 0.6713, 0.3353, 0.9997], ["Ga", 0.8436, 0.6677, 0.9986], ["Ga", 0.835, 0.1667, 0.0012], ["N", 0.1682, 0.6635, 0.0146], ["N", 0.3399, 0.9983, 0.0134], ["N", 0.1701, 0.1623, 0.0136], ["N", 0.3368, 0.4972, 0.0144], ["N", 0.5073, 0.8331, 0.0142], ["N", 0.5011, 0.3324, 0.0124], ["N", 0.6718, 0.6602, 0.0126], ["N", 0.8309, 0.995, 0.0133], ["N", 0.6684, 0.1674, 0.0136], ["N", 0.8416, 0.5001, 0.0126], ["N", 0.0103, 0.8352, 0.0114], ["N", 0.004, 0.3299, 0.0148], ["Ga", 0.1627, 0.6666, 0.0553], ["Ga", 0.334, 0.0001, 0.0534], ["Ga", 0.1671, 0.1651, 0.0538], ["Ga", 0.3339, 0.4955, 0.0553], ["Ga", 0.5054, 0.8382, 0.0552], ["Ga", 0.5001, 0.3329, 0.053], ["Ga", 0.6675, 0.6654, 0.0531], ["Ga", 0.8335, 0.9996, 0.0536], ["Ga", 0.6671, 0.1675, 0.0536], ["Ga", 0.8337, 0.5, 0.0532], ["Ga", 0.0013, 0.8338, 0.0526], ["Ga", 0.0002, 0.3329, 0.0543], ["N", 0.0, 0.5, 0.067], ["N", 0.1667, 0.8333, 0.067], ["N", 0.0, 0.0, 0.067], ["N", 0.1667, 0.3333, 0.067], ["N", 0.3333, 0.6667, 0.067], ["N", 0.3333, 0.1667, 0.067], ["N", 0.5, 0.5, 0.067], ["N", 0.6667, 0.8333, 0.067], ["N", 0.5, 0.0, 0.067], ["N", 0.6667, 0.3333, 0.067], ["N", 0.8333, 0.6667, 0.067], ["N", 0.8333, 0.1667, 0.067], ["Ga", 0.0, 0.5, 0.1074], ["Ga", 0.1667, 0.8333, 0.1074], ["Ga", 0.0, 0.0, 0.1074], ["Ga", 0.1667, 0.3333, 0.1074], ["Ga", 0.3333, 0.6667, 0.1074], ["Ga", 0.3333, 0.1667, 0.1074], ["Ga", 0.5, 0.5, 0.1074], ["Ga", 0.6667, 0.8333, 0.1074], ["Ga", 0.5, 0.0, 0.1074], ["Ga", 0.6667, 0.3333, 0.1074], ["Ga", 0.8333, 0.6667, 0.1074], ["Ga", 0.8333, 0.1667, 0.1074], ["N", 0.1667, 0.6667, 0.1207], ["N", 0.3333, 1.0, 0.1207], ["N", 0.1667, 0.1667, 0.1207], ["N", 0.3333, 0.5, 0.1207], ["N", 0.5, 0.8333, 0.1207], ["N", 0.5, 0.3333, 0.1207], ["N", 0.6667, 0.6667, 0.1207], ["N", 0.8333, 1.0, 0.1207], ["N", 0.6667, 0.1667, 0.1207], ["N", 0.8333, 0.5, 0.1207], ["N", 0.0, 0.8333, 0.1207], ["N", 1.0, 0.3333, 0.1207], ["Ga", 0.1667, 0.6667, 0.1612], ["Ga", 0.3333, 1.0, 0.1612], ["Ga", 0.1667, 0.1667, 0.1612], ["Ga", 0.3333, 0.5, 0.1612], ["Ga", 0.5, 0.8333, 0.1612], ["Ga", 0.5, 0.3333, 0.1612], ["Ga", 0.6667, 0.6667, 0.1612], ["Ga", 0.8333, 1.0, 0.1612], ["Ga", 0.6667, 0.1667, 0.1612], ["Ga", 0.8333, 0.5, 0.1612], ["Ga", 0.0, 0.8333, 0.1612], ["Ga", 1.0, 0.3333, 0.1612], ["N", 0.0, 0.5, 0.1744], ["N", 0.1667, 0.8333, 0.1744], ["N", 0.0, 0.0, 0.1744], ["N", 0.1667, 0.3333, 0.1744], ["N", 0.3333, 0.6667, 0.1744], ["N", 0.3333, 0.1667, 0.1744], ["N", 0.5, 0.5, 0.1744], ["N", 0.6667, 0.8333, 0.1744], ["N", 0.5, 0.0, 0.1744], ["N", 0.6667, 0.3333, 0.1744], ["N", 0.8333, 0.6667, 0.1744], ["N", 0.8333, 0.1667, 0.1744], ["Ga", 0.0, 0.5, 0.2149], ["Ga", 0.1667, 0.8333, 0.2149], ["Ga", 0.0, 0.0, 0.2149], ["Ga", 0.1667, 0.3333, 0.2149], ["Ga", 0.3333, 0.6667, 0.2149], ["Ga", 0.3333, 0.1667, 0.2149], ["Ga", 0.5, 0.5, 0.2149], ["Ga", 0.6667, 0.8333, 0.2149], ["Ga", 0.5, 0.0, 0.2149], ["Ga", 0.6667, 0.3333, 0.2149], ["Ga", 0.8333, 0.6667, 0.2149], ["Ga", 0.8333, 0.1667, 0.2149], ["N", 0.1667, 0.6667, 0.2281], ["N", 0.3333, 1.0, 0.2281], ["N", 0.1667, 0.1667, 0.2281], ["N", 0.3333, 0.5, 0.2281], ["N", 0.5, 0.8333, 0.2281], ["N", 0.5, 0.3333, 0.2281], ["N", 0.6667, 0.6667, 0.2281], ["N", 0.8333, 1.0, 0.2281], ["N", 0.6667, 0.1667, 0.2281], ["N", 0.8333, 0.5, 0.2281], ["N", 0.0, 0.8333, 0.2281], ["N", 1.0, 0.3333, 0.2281], ["H", 0.3333, 1.0, 0.2492], ["H", 0.1667, 0.1667, 0.2492], ["H", 0.3333, 0.5, 0.2492], ["H", 0.5, 0.8333, 0.2492], ["H", 0.6667, 0.6667, 0.2492], ["H", 0.6667, 0.1667, 0.2492], ["H", 0.8333, 0.5, 0.2492], ["H", 0.0, 0.8333, 0.2492], ["H", 1.0, 0.3333, 0.2492], ["O", 0.6899, 0.3389, 0.6198], ["Mg", 0.1879, 0.6835, 0.6339], ["O", 0.8492, 0.1825, 0.9639], ["O", 0.4968, 0.7384, 0.8024], ["O", 0.2984, 0.4153, 0.6696], ["O", 0.3514, 0.1249, 0.8091], ["O", 0.9102, 0.2124, 0.9088], ["O", 0.1847, 0.6117, 0.6723], ["O", 0.786, 0.5773, 0.6695], ["O", 0.1518, 0.3199, 0.6196], ["O", 0.1116, 0.8843, 0.853], ["O", 0.9536, 0.914, 0.8114], ["O", 0.458, 0.9672, 0.6701], ["La", 0.0869, 0.9087, 0.9369], ["Mg", 0.3812, 0.9036, 0.9318], ["Mg", 0.5523, 0.8995, 0.8294], ["O", 0.8648, 0.3695, 0.8006], ["O", 0.0259, 0.5038, 0.6202], ["La", 0.3667, 0.6215, 0.7005], ["O", 0.6474, 0.7727, 0.7442], ["O", 0.9872, 0.011, 0.9618], ["Mg", 0.0161, 0.3202, 0.944], ["O", 0.141, 0.967, 0.7557], ["O", 0.5229, 0.9983, 0.9621], ["La", 0.6568, 0.9742, 0.6546], ["La", 0.9224, 0.1551, 0.704], ["La", 0.9585, 0.5319, 0.6922], ["Mg", 0.5048, 0.0658, 0.7055], ["Mg", 0.3321, 0.3506, 0.6334], ["O", 0.4956, 0.0961, 0.9121], ["O", 0.5134, 0.5019, 0.6201], ["La", 0.9677, 0.9699, 0.866], ["La", 0.3723, 0.1644, 0.7542], ["O", 0.8866, 0.1047, 0.767], ["La", 0.6243, 0.9685, 0.7572], ["O", 0.3459, 0.1942, 0.6197], ["O", 0.079, 0.1891, 0.8465], ["Mg", 0.689, 0.5022, 0.6341], ["O", 0.8739, 0.6287, 0.7255], ["La", 0.9304, 0.8384, 0.6466], ["O", 0.8308, 0.6645, 0.6154], ["La", 0.0824, 0.3576, 0.8764], ["O", 0.2089, 0.8299, 0.9026], ["La", 0.9898, 0.6642, 0.8784], ["O", 0.3834, 0.1615, 0.7016], ["O", 0.9106, 0.9283, 0.7153], ["Mg", 0.2941, 0.6373, 0.7909], ["La", 0.5216, 0.5511, 0.7652], ["O", 0.8628, 0.6643, 0.9602], ["La", 0.2947, 0.3074, 0.8205], ["O", 0.4023, 0.7492, 0.916], ["La", 0.6142, 0.2606, 0.8131], ["Mg", 0.9806, 0.1471, 0.6317], ["O", 0.5719, 0.2705, 0.8606], ["La", 0.7073, 0.7168, 0.824], ["O", 0.4577, 0.0145, 0.7445], ["O", 0.9456, 0.3249, 0.6671], ["O", 0.511, 0.4504, 0.9021], ["O", 0.18, 0.3407, 0.9643], ["La", 0.6728, 0.6276, 0.9308], ["Mg", 0.854, 0.3348, 0.6324], ["O", 0.3104, 0.5778, 0.7517], ["O", 0.1296, 0.6681, 0.7975], ["Mg", 0.1408, 0.4374, 0.65], ["La", 0.3161, 0.3024, 0.9295], ["O", 0.8781, 0.3066, 0.8538], ["La", 0.12, 0.3499, 0.7575], ["O", 0.8868, 0.0295, 0.6637], ["O", 0.0297, 0.4921, 0.962], ["O", 0.3408, 0.6606, 0.6199], ["O", 0.8749, 0.8492, 0.9104], ["La", 0.1561, 0.889, 0.8055], ["O", 0.3412, 0.1492, 0.961], ["Mg", 0.0431, 0.4979, 0.8213], ["O", 0.8448, 0.4854, 0.909], ["La", 0.7239, 0.6899, 0.7036], ["O", 0.78, 0.6362, 0.8609], ["O", 0.3142, 0.3291, 0.7744], ["O", 0.6561, 0.7973, 0.9616], ["O", 0.5213, 0.4706, 0.8292], ["Mg", 0.3087, 0.7423, 0.8804], ["La", 0.8541, 0.5055, 0.7646], ["Mg", 0.3421, 0.3188, 0.6999], ["O", 0.6762, 0.3472, 0.9613], ["O", 0.1966, 0.4402, 0.917], ["La", 0.2965, 0.6027, 0.9496], ["O", 0.9718, 0.4059, 0.7302], ["La", 0.3081, 0.0294, 0.6533], ["O", 0.2182, 0.8186, 0.9614], ["Mg", 0.5076, 0.6638, 0.6346], ["Mg", 0.863, 0.4922, 0.949], ["O", 0.415, 0.8967, 0.8547], ["Mg", 0.5248, 0.168, 0.9499], ["Mg", 0.5943, 0.4587, 0.8662], ["O", 0.4744, 0.5047, 0.9603], ["O", 0.6366, 0.0642, 0.8043], ["O", 0.174, 0.8398, 0.6206], ["La", 0.7269, 0.2578, 0.8919], ["O", 0.8196, 0.1561, 0.6175], ["O", 0.1344, 0.5845, 0.8606], ["La", 0.8759, 0.1536, 0.8159], ["O", 0.6845, 0.0594, 0.7084], ["O", 0.4861, 0.4978, 0.7176], ["La", 0.7905, 0.9962, 0.9372], ["O", 0.02, 0.0114, 0.6157], ["Mg", 0.1151, 0.0033, 0.7131], ["La", 0.3435, 0.0441, 0.8735], ["O", 0.7452, 0.9389, 0.8434], ["O", 0.7672, 0.6537, 0.7825], ["O", 0.1622, 0.214, 0.7205], ["O", 0.5628, 0.7333, 0.6731], ["O", 0.6049, 0.353, 0.7696], ["O", 0.1657, 0.4278, 0.8065], ["La", 0.9001, 0.8902, 0.7623], ["O", 0.1112, 0.9083, 0.6785], ["O", 0.1796, 0.0946, 0.9006], ["O", 0.6621, 0.8319, 0.6188]]}, "structure_after_r2scan": {"lattice_angstrom": [[9.567, 5.524, 0.0], [-9.567, 5.524, 0.0], [0.0, 0.0, 48.343]], "sites_fractional": [["Ga", 0.0012, 0.5023, 0.5817], ["Ga", 0.1641, 0.8327, 0.5804], ["Ga", 0.0018, 0.9982, 0.581], ["Ga", 0.1565, 0.3297, 0.5808], ["Ga", 0.3301, 0.6642, 0.5814], ["Ga", 0.3328, 0.1738, 0.5813], ["Ga", 0.5002, 0.5008, 0.5804], ["Ga", 0.6681, 0.834, 0.5816], ["Ga", 0.4962, 0.9993, 0.5724], ["Ga", 0.6659, 0.3343, 0.5809], ["Ga", 0.8324, 0.6673, 0.5801], ["Ga", 0.8265, 0.1635, 0.579], ["N", 0.167, 0.6672, 0.5672], ["N", 0.3305, 0.0041, 0.5673], ["N", 0.1646, 0.1674, 0.567], ["N", 0.3293, 0.4966, 0.568], ["N", 0.4983, 0.8321, 0.5672], ["N", 0.501, 0.3354, 0.5671], ["N", 0.6638, 0.6674, 0.5668], ["N", 0.8333, 0.9989, 0.5673], ["N", 0.6625, 0.1672, 0.5659], ["N", 0.8344, 0.5001, 0.5672], ["N", 0.9999, 0.8332, 0.5668], ["N", 0.9942, 0.3329, 0.5669], ["Ga", 0.1663, 0.6661, 0.527], ["Ga", 0.3306, 0.0008, 0.5261], ["Ga", 0.166, 0.1669, 0.527], ["Ga", 0.3326, 0.4989, 0.5273], ["Ga", 0.5, 0.8307, 0.5262], ["Ga", 0.5003, 0.3339, 0.527], ["Ga", 0.6664, 0.6665, 0.5269], ["Ga", 0.8337, 0.9993, 0.5271], ["Ga", 0.6681, 0.169, 0.5256], ["Ga", 0.8342, 0.5004, 0.5272], ["Ga", 0.9995, 0.8333, 0.5268], ["Ga", 0.0001, 0.3342, 0.5268], ["N", 0.0, 0.5, 0.5134], ["N", 0.1667, 0.8333, 0.5134], ["N", 0.0, 0.0, 0.5134], ["N", 0.1667, 0.3333, 0.5134], ["N", 0.3333, 0.6667, 0.5134], ["N", 0.3333, 0.1667, 0.5134], ["N", 0.5, 0.5, 0.5134], ["N", 0.6667, 0.8333, 0.5134], ["N", 0.5, 0.0, 0.5134], ["N", 0.6667, 0.3333, 0.5134], ["N", 0.8333, 0.6667, 0.5134], ["N", 0.8333, 0.1667, 0.5134], ["Ga", 0.0, 0.5, 0.4729], ["Ga", 0.1667, 0.8333, 0.4729], ["Ga", 0.0, 0.0, 0.4729], ["Ga", 0.1667, 0.3333, 0.4729], ["Ga", 0.3333, 0.6667, 0.4729], ["Ga", 0.3333, 0.1667, 0.4729], ["Ga", 0.5, 0.5, 0.4729], ["Ga", 0.6667, 0.8333, 0.4729], ["Ga", 0.5, 0.0, 0.4729], ["Ga", 0.6667, 0.3333, 0.4729], ["Ga", 0.8333, 0.6667, 0.4729], ["Ga", 0.8333, 0.1667, 0.4729], ["N", 0.1667, 0.6667, 0.4597], ["N", 0.3333, 1.0, 0.4597], ["N", 0.1667, 0.1667, 0.4597], ["N", 0.3333, 0.5, 0.4597], ["N", 0.5, 0.8333, 0.4597], ["N", 0.5, 0.3333, 0.4597], ["N", 0.6667, 0.6667, 0.4597], ["N", 0.8333, 1.0, 0.4597], ["N", 0.6667, 0.1667, 0.4597], ["N", 0.8333, 0.5, 0.4597], ["N", 0.0, 0.8333, 0.4597], ["N", 1.0, 0.3333, 0.4597], ["Ga", 0.1667, 0.6667, 0.4192], ["Ga", 0.3333, 1.0, 0.4192], ["Ga", 0.1667, 0.1667, 0.4192], ["Ga", 0.3333, 0.5, 0.4192], ["Ga", 0.5, 0.8333, 0.4192], ["Ga", 0.5, 0.3333, 0.4192], ["Ga", 0.6667, 0.6667, 0.4192], ["Ga", 0.8333, 1.0, 0.4192], ["Ga", 0.6667, 0.1667, 0.4192], ["Ga", 0.8333, 0.5, 0.4192], ["Ga", 0.0, 0.8333, 0.4192], ["Ga", 1.0, 0.3333, 0.4192], ["N", 0.0, 0.5, 0.406], ["N", 0.1667, 0.8333, 0.406], ["N", 0.0, 0.0, 0.406], ["N", 0.1667, 0.3333, 0.406], ["N", 0.3333, 0.6667, 0.406], ["N", 0.3333, 0.1667, 0.406], ["N", 0.5, 0.5, 0.406], ["N", 0.6667, 0.8333, 0.406], ["N", 0.5, 0.0, 0.406], ["N", 0.6667, 0.3333, 0.406], ["N", 0.8333, 0.6667, 0.406], ["N", 0.8333, 0.1667, 0.406], ["Ga", 0.0, 0.5, 0.3655], ["Ga", 0.1667, 0.8333, 0.3655], ["Ga", 0.0, 0.0, 0.3655], ["Ga", 0.1667, 0.3333, 0.3655], ["Ga", 0.3333, 0.6667, 0.3655], ["Ga", 0.3333, 0.1667, 0.3655], ["Ga", 0.5, 0.5, 0.3655], ["Ga", 0.6667, 0.8333, 0.3655], ["Ga", 0.5, 0.0, 0.3655], ["Ga", 0.6667, 0.3333, 0.3655], ["Ga", 0.8333, 0.6667, 0.3655], ["Ga", 0.8333, 0.1667, 0.3655], ["N", 0.1667, 0.6667, 0.3523], ["N", 0.3333, 1.0, 0.3523], ["N", 0.1667, 0.1667, 0.3523], ["N", 0.3333, 0.5, 0.3523], ["N", 0.5, 0.8333, 0.3523], ["N", 0.5, 0.3333, 0.3523], ["N", 0.6667, 0.6667, 0.3523], ["N", 0.8333, 1.0, 0.3523], ["N", 0.6667, 0.1667, 0.3523], ["N", 0.8333, 0.5, 0.3523], ["N", 0.0, 0.8333, 0.3523], ["N", 1.0, 0.3333, 0.3523], ["H", 0.3333, 1.0, 0.3312], ["H", 0.1667, 0.1667, 0.3312], ["H", 0.3333, 0.5, 0.3312], ["H", 0.5, 0.8333, 0.3312], ["H", 0.6667, 0.6667, 0.3312], ["H", 0.6667, 0.1667, 0.3312], ["H", 0.8333, 0.5, 0.3312], ["H", 0.0, 0.8333, 0.3312], ["H", 1.0, 0.3333, 0.3312], ["Ga", 0.0026, 0.4936, 0.9997], ["Ga", 0.1746, 0.8339, 0.9979], ["Ga", 0.9961, 0.002, 0.9987], ["Ga", 0.1628, 0.3265, 0.001], ["Ga", 0.3353, 0.667, 0.0119], ["Ga", 0.3306, 0.1624, 0.9997], ["Ga", 0.4962, 0.4969, 0.9973], ["Ga", 0.6644, 0.8237, 0.9993], ["Ga", 0.5021, 0.9979, 0.9991], ["Ga", 0.6673, 0.3342, 0.9993], ["Ga", 0.8377, 0.6685, 0.9989], ["Ga", 0.8313, 0.1651, 0.0014], ["N", 0.1652, 0.6643, 0.0138], ["N", 0.3361, 0.9981, 0.0133], ["N", 0.1654, 0.1626, 0.0136], ["N", 0.3326, 0.497, 0.0141], ["N", 0.5037, 0.8339, 0.0142], ["N", 0.4984, 0.3331, 0.0124], ["N", 0.6661, 0.6592, 0.0126], ["N", 0.8275, 0.994, 0.0135], ["N", 0.6645, 0.1667, 0.0135], ["N", 0.8375, 0.5001, 0.0124], ["N", 0.0055, 0.8357, 0.0116], ["N", 0.9998, 0.3303, 0.0147], ["Ga", 0.1625, 0.6667, 0.0547], ["Ga", 0.3337, 1.0, 0.0532], ["Ga", 0.1663, 0.1651, 0.0535], ["Ga", 0.3337, 0.4958, 0.0548], ["Ga", 0.5047, 0.8379, 0.0549], ["Ga", 0.4999, 0.3332, 0.0528], ["Ga", 0.6667, 0.6652, 0.0529], ["Ga", 0.8331, 0.9993, 0.0534], ["Ga", 0.6664, 0.1673, 0.0534], ["Ga", 0.8332, 0.4998, 0.053], ["Ga", 0.0008, 0.8342, 0.0524], ["Ga", 0.9998, 0.333, 0.0541], ["N", 0.0, 0.5, 0.067], ["N", 0.1667, 0.8333, 0.067], ["N", 0.0, 0.0, 0.067], ["N", 0.1667, 0.3333, 0.067], ["N", 0.3333, 0.6667, 0.067], ["N", 0.3333, 0.1667, 0.067], ["N", 0.5, 0.5, 0.067], ["N", 0.6667, 0.8333, 0.067], ["N", 0.5, 0.0, 0.067], ["N", 0.6667, 0.3333, 0.067], ["N", 0.8333, 0.6667, 0.067], ["N", 0.8333, 0.1667, 0.067], ["Ga", 0.0, 0.5, 0.1074], ["Ga", 0.1667, 0.8333, 0.1074], ["Ga", 0.0, 0.0, 0.1074], ["Ga", 0.1667, 0.3333, 0.1074], ["Ga", 0.3333, 0.6667, 0.1074], ["Ga", 0.3333, 0.1667, 0.1074], ["Ga", 0.5, 0.5, 0.1074], ["Ga", 0.6667, 0.8333, 0.1074], ["Ga", 0.5, 0.0, 0.1074], ["Ga", 0.6667, 0.3333, 0.1074], ["Ga", 0.8333, 0.6667, 0.1074], ["Ga", 0.8333, 0.1667, 0.1074], ["N", 0.1667, 0.6667, 0.1207], ["N", 0.3333, 1.0, 0.1207], ["N", 0.1667, 0.1667, 0.1207], ["N", 0.3333, 0.5, 0.1207], ["N", 0.5, 0.8333, 0.1207], ["N", 0.5, 0.3333, 0.1207], ["N", 0.6667, 0.6667, 0.1207], ["N", 0.8333, 1.0, 0.1207], ["N", 0.6667, 0.1667, 0.1207], ["N", 0.8333, 0.5, 0.1207], ["N", 0.0, 0.8333, 0.1207], ["N", 1.0, 0.3333, 0.1207], ["Ga", 0.1667, 0.6667, 0.1612], ["Ga", 0.3333, 1.0, 0.1612], ["Ga", 0.1667, 0.1667, 0.1612], ["Ga", 0.3333, 0.5, 0.1612], ["Ga", 0.5, 0.8333, 0.1612], ["Ga", 0.5, 0.3333, 0.1612], ["Ga", 0.6667, 0.6667, 0.1612], ["Ga", 0.8333, 1.0, 0.1612], ["Ga", 0.6667, 0.1667, 0.1612], ["Ga", 0.8333, 0.5, 0.1612], ["Ga", 0.0, 0.8333, 0.1612], ["Ga", 1.0, 0.3333, 0.1612], ["N", 0.0, 0.5, 0.1744], ["N", 0.1667, 0.8333, 0.1744], ["N", 0.0, 0.0, 0.1744], ["N", 0.1667, 0.3333, 0.1744], ["N", 0.3333, 0.6667, 0.1744], ["N", 0.3333, 0.1667, 0.1744], ["N", 0.5, 0.5, 0.1744], ["N", 0.6667, 0.8333, 0.1744], ["N", 0.5, 0.0, 0.1744], ["N", 0.6667, 0.3333, 0.1744], ["N", 0.8333, 0.6667, 0.1744], ["N", 0.8333, 0.1667, 0.1744], ["Ga", 0.0, 0.5, 0.2149], ["Ga", 0.1667, 0.8333, 0.2149], ["Ga", 0.0, 0.0, 0.2149], ["Ga", 0.1667, 0.3333, 0.2149], ["Ga", 0.3333, 0.6667, 0.2149], ["Ga", 0.3333, 0.1667, 0.2149], ["Ga", 0.5, 0.5, 0.2149], ["Ga", 0.6667, 0.8333, 0.2149], ["Ga", 0.5, 0.0, 0.2149], ["Ga", 0.6667, 0.3333, 0.2149], ["Ga", 0.8333, 0.6667, 0.2149], ["Ga", 0.8333, 0.1667, 0.2149], ["N", 0.1667, 0.6667, 0.2281], ["N", 0.3333, 1.0, 0.2281], ["N", 0.1667, 0.1667, 0.2281], ["N", 0.3333, 0.5, 0.2281], ["N", 0.5, 0.8333, 0.2281], ["N", 0.5, 0.3333, 0.2281], ["N", 0.6667, 0.6667, 0.2281], ["N", 0.8333, 1.0, 0.2281], ["N", 0.6667, 0.1667, 0.2281], ["N", 0.8333, 0.5, 0.2281], ["N", 0.0, 0.8333, 0.2281], ["N", 1.0, 0.3333, 0.2281], ["H", 0.3333, 1.0, 0.2492], ["H", 0.1667, 0.1667, 0.2492], ["H", 0.3333, 0.5, 0.2492], ["H", 0.5, 0.8333, 0.2492], ["H", 0.6667, 0.6667, 0.2492], ["H", 0.6667, 0.1667, 0.2492], ["H", 0.8333, 0.5, 0.2492], ["H", 0.0, 0.8333, 0.2492], ["H", 1.0, 0.3333, 0.2492], ["O", 0.6773, 0.3373, 0.6186], ["Mg", 0.1815, 0.6838, 0.6349], ["O", 0.8366, 0.1748, 0.9642], ["O", 0.4383, 0.7181, 0.7998], ["O", 0.2722, 0.41, 0.6686], ["O", 0.2963, 0.1017, 0.8068], ["O", 0.864, 0.2196, 0.9078], ["O", 0.1659, 0.6086, 0.6729], ["O", 0.7453, 0.5545, 0.6704], ["O", 0.1317, 0.3124, 0.6193], ["O", 0.0613, 0.8732, 0.8508], ["O", 0.8995, 0.9134, 0.8056], ["O", 0.4099, 0.9593, 0.6655], ["La", 0.0463, 0.8857, 0.9352], ["Mg", 0.3562, 0.9029, 0.9319], ["Mg", 0.5018, 0.8749, 0.8276], ["O", 0.8108, 0.324, 0.7982], ["O", 0.017, 0.5028, 0.6201], ["La", 0.3414, 0.619, 0.702], ["O", 0.5682, 0.7442, 0.7389], ["O", 0.9778, 0.008, 0.9613], ["Mg", 0.996, 0.3131, 0.9433], ["O", 0.0888, 0.9497, 0.7533], ["O", 0.5131, 0.9975, 0.9613], ["La", 0.6137, 0.967, 0.6538], ["La", 0.8677, 0.1459, 0.7044], ["La", 0.9358, 0.539, 0.6927], ["Mg", 0.4436, 0.0449, 0.7023], ["Mg", 0.3145, 0.3489, 0.6333], ["O", 0.4651, 0.0973, 0.912], ["O", 0.4982, 0.498, 0.6197], ["La", 0.9216, 0.9565, 0.8674], ["La", 0.3211, 0.1516, 0.7525], ["O", 0.8216, 0.0708, 0.7609], ["La", 0.5593, 0.9412, 0.7546], ["O", 0.3319, 0.195, 0.6188], ["O", 0.0178, 0.172, 0.8455], ["Mg", 0.6699, 0.494, 0.6336], ["O", 0.8355, 0.6146, 0.7268], ["La", 0.8623, 0.8279, 0.6513], ["O", 0.8164, 0.6648, 0.617], ["La", 0.0434, 0.3538, 0.8756], ["O", 0.1801, 0.8243, 0.9011], ["La", 0.9605, 0.6428, 0.8727], ["O", 0.313, 0.1337, 0.6995], ["O", 0.8549, 0.891, 0.7096], ["Mg", 0.2303, 0.6174, 0.792], ["La", 0.4576, 0.5397, 0.7669], ["O", 0.8494, 0.6658, 0.9607], ["La", 0.2401, 0.2855, 0.8199], ["O", 0.3872, 0.7539, 0.9159], ["La", 0.5608, 0.2212, 0.8114], ["Mg", 0.9585, 0.14, 0.6316], ["O", 0.5244, 0.2569, 0.858], ["La", 0.664, 0.7013, 0.8228], ["O", 0.3988, 0.9939, 0.7413], ["O", 0.9199, 0.3305, 0.6682], ["O", 0.488, 0.431, 0.9021], ["O", 0.1642, 0.3368, 0.9638], ["La", 0.6561, 0.6149, 0.9289], ["Mg", 0.8396, 0.3358, 0.6325], ["O", 0.2511, 0.5639, 0.7515], ["O", 0.0567, 0.6412, 0.7988], ["Mg", 0.1156, 0.4305, 0.651], ["La", 0.2887, 0.2832, 0.9291], ["O", 0.8612, 0.3823, 0.8568], ["La", 0.0675, 0.3367, 0.7569], ["O", 0.8482, 0.035, 0.663], ["O", 0.0172, 0.4896, 0.9613], ["O", 0.3314, 0.6602, 0.6194], ["O", 0.827, 0.8449, 0.9103], ["La", 0.097, 0.8744, 0.8028], ["O", 0.3342, 0.1537, 0.9618], ["Mg", 0.9749, 0.4615, 0.8203], ["O", 0.8161, 0.5126, 0.9103], ["La", 0.6642, 0.6421, 0.7049], ["O", 0.737, 0.6197, 0.8583], ["O", 0.2576, 0.3093, 0.7737], ["O", 0.6377, 0.7941, 0.962], ["O", 0.4588, 0.4644, 0.8291], ["Mg", 0.2883, 0.7422, 0.8809], ["La", 0.8004, 0.4779, 0.7646], ["Mg", 0.282, 0.298, 0.6991], ["O", 0.6698, 0.3439, 0.9608], ["O", 0.1716, 0.4248, 0.9157], ["La", 0.2833, 0.5921, 0.9477], ["O", 0.9196, 0.3937, 0.7301], ["La", 0.2471, 0.0122, 0.6503], ["O", 0.1988, 0.8223, 0.9606], ["Mg", 0.4914, 0.6579, 0.6346], ["Mg", 0.8536, 0.4974, 0.949], ["O", 0.3813, 0.8926, 0.8538], ["Mg", 0.5104, 0.1671, 0.9501], ["Mg", 0.5458, 0.4455, 0.8636], ["O", 0.461, 0.4984, 0.9599], ["O", 0.5873, 0.0309, 0.8013], ["O", 0.1822, 0.8384, 0.6177], ["La", 0.6897, 0.2816, 0.8924], ["O", 0.8051, 0.1581, 0.6166], ["O", 0.131, 0.5847, 0.8622], ["La", 0.8275, 0.1043, 0.8098], ["O", 0.6259, 0.0427, 0.7042], ["O", 0.4264, 0.4642, 0.7193], ["La", 0.7422, 0.9893, 0.9368], ["O", 0.0044, 0.9997, 0.619], ["Mg", 0.0677, 0.9823, 0.7103], ["La", 0.3037, 0.0324, 0.8726], ["O", 0.6947, 0.9153, 0.8414], ["O", 0.7067, 0.6361, 0.7795], ["O", 0.1005, 0.1958, 0.7186], ["O", 0.5416, 0.7264, 0.6725], ["O", 0.5546, 0.321, 0.7697], ["O", 0.1131, 0.4099, 0.8056], ["La", 0.8458, 0.8623, 0.7567], ["O", 0.0548, 0.8706, 0.6767], ["O", 0.1414, 0.0827, 0.8994], ["O", 0.6505, 0.8275, 0.6192]]}, "definitions": "The barrier for holes is the channel's valence edge less the insulator's, and that for electrons is the insulator's conduction edge less the channel's. By our own rule, the glass's valence edge passes over one filled level for every 20 anions, which in oxides usually puts it 0.2 to 0.7 eV under the highest, and with nitrogen can put it further. Its conduction edge passes over up to as many empty levels that are spread over fewer than ten atoms.", "run_times": ["r²SCAN and HSE06 on the channel's crystal (4 atoms): 11 s on 16 vCPUs (Intel Xeon).", "melt, quench and vibrations of the glass with PET-MAD, 6 runs (99 atoms): 1,630 to 2,164 s each on 4 vCPUs (AMD EPYC).", "r²SCAN relaxation of the glass in the DFT code, 6 runs (99 atoms): 138 to 864 s each on 16 vCPUs (AMD EPYC, Intel Xeon).", "levels of the glass in the DFT code, once with HSE06 and twice with dielectric-dependent PBE0, 6 runs (99 atoms): 284 to 482 s each on 16 vCPUs (AMD EPYC, Intel Xeon).", "melt and quench of the insulator on the channel with PET-MAD, 10 runs (285 atoms): 633 to 2,396 s each on 16 vCPUs (AMD EPYC, Intel Xeon).", "r²SCAN relaxation of the stack in the DFT code, 10 runs (375 atoms): 370 to 866 s each on 16 vCPUs (AMD EPYC, Intel Xeon)."]}